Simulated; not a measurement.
{"material": "Sb(0001) on BeO(10−10) (wurtzite structure)", "family": "metal films on oxides and halides", "design": {"metal": "Sb(0001)", "substrate": "BeO(10-10)"}, "interface": "Sb(0001) on BeO(10−10) (wurtzite structure)", "metal_structure": "α-arsenic", "model": "A clean film on a clean face, at 0 K. It is strained to a common cell with at least six of its atoms to a layer, and never to a smaller one or a multiple of that, even where the two lattices match, so it usually meets the face at many different sites. The work of adhesion is the work to part them, or twice the metal's surface energy if that is less. The contact angle follows from it by the Young–Dupré equation.", "method": "r²SCAN+rVV10 with PAW, in the DFT code. The learned potential PET-MAD searched for the face's reconstruction and the film's placing, and DFT relaxed the lowest that it found, with the ceramic's lower half held and the film's outer layers rigid. There is no dipole correction. Each material's crystal, the ceramic's surface energy and the metal's were calculated once beforehand, and aren't among this design's timed runs. The crystals are from the DFT code, and a surface energy whose method isn't given above is from the DFT code.", "check_against_measurements": {"summary": "The work of adhesion was compared with published wetting, mostly read at second hand (Harding 1970, Ogino 1973, Li 1992, Gladkikh 2015, and others). Nearly all is of liquid drops, whose works were divided by 0.78, the median ratio of the liquids' measured tensions to the calculated surface energies. On 46 pairs, changes were 0.73 J/m² off, against 0.84 for predicting none, but changes of substrate alone were no better than predicting none, and Fe, Co and Ni on silica came out about 1 J/m² too low. So the least change is supported only for a change of metal. A single contact angle, fitted to all pairs, does better, at 0.60. Pairs that reacted in the laboratory were left out, though some are allowed here, such as Ti on MgO. The angle was not scored, and the height and the barrier are unchecked. Three pairs that were found later, on Y₂O₃ and BaTiO₃, were missed by 0.4 to 0.6 J/m², and leave those figures nearly as they are. Only 16 of the listed crystals were compared, so the rest are unchecked, as are films of Sb, Bi and compounds.", "properties": {"work of adhesion": {"bar": "missed, with an error in a change of 0.73 J/m² where at most 0.45 was allowed, and 73% of signs right where 80% were needed", "least_change_taken_as_resolved": "0.8 J/m²"}}, "failed": {"a work of adhesion's change between two substrates": "an error in a change of 0.68 J/m², against a bar of 0.45 and 0.60 for predicting no change"}}, "work_of_adhesion_J_per_m2": 0.29, "work_to_part_J_per_m2": 0.29, "work_to_part_before_sides_relax_J_per_m2": 0.29, "work_to_part_by_PET_MAD_J_per_m2": 0.14, "given_back_as_sides_relax_J_per_m2": {"film": 0.0, "ceramic": 0.0}, "contact_angle_degrees": 93, "metal_surface_energy_J_per_m2": 0.3, "ceramic_surface_energy_mean_of_both_faces_J_per_m2": 1.71, "first_layer_above_highest_ceramic_atom_angstrom": 3.1, "first_layer_to_nearest_ceramic_atom": {"Sb–Be": {"least_angstrom": 3.42, "mean_angstrom": 3.59, "film_atoms": 6, "film_atoms_near_the_least": 6, "near_means_within_angstrom": 0.35}, "Sb–O": {"least_angstrom": 3.27, "mean_angstrom": 3.42, "film_atoms": 6, "film_atoms_near_the_least": 6, "near_means_within_angstrom": 0.35}}, "in_the_top_angstrom_of_a_cell_of_the_bare_face": "2 O and 2 Be", "area_angstrom2": 93.8, "film_principal_strains": [0.008, -0.0442], "angle_as_laid_between_film_shortest_in_plane_bond_and_face_shortest_repeat_degrees": 31.3, "k_mesh": [6, 1, 1], "electron_barrier_with_HSE06_edges_eV": 5.11, "ceramic_HSE06_gap_on_its_mesh_eV": 9.62, "barrier_range_over_the_middle_atoms_eV": 0.49, "barrier_definition": "The bulk's HSE06 conduction edge, lined up on the electrostatic potential at the slab's middle atoms, less the slab's r²SCAN+rVV10 Fermi level. The range is the span of those atoms' line-ups. That span is between single sites of a thin, relaxed slab, and isn't the mean's error. In 173 test designs the innermost atoms alone moved the mean by at most about 0.25 eV.", "crystals": ["Sb is indexed in R-3m, with a = 4.328 Å, c = 11.344 Å, as DFT relaxed it. It started from the Crystallography Open Database's entry 9009655, which PET-MAD relaxed first."], "structure_relaxed_by_PET_MAD": {"cell_angstrom": [[0.0, 4.362, 0.0], [-21.493, 0.0, 0.0], [0.0, 0.0, 31.253]], "elements": ["Be", "Be", "Be", "Be", "Be", "Be", "Be", "Be", "O", "O", "O", "O", "O", "O", "O", "O", "Be", "Be", "Be", "Be", "Be", "Be", "Be", "Be", "O", "O", "O", "O", "O", "O", "O", "O", "Be", "Be", "Be", "Be", "Be", "Be", "Be", "Be", "O", "O", "O", "O", "O", "O", "O", "O", "Be", "Be", "Be", "Be", "Be", "Be", "Be", "Be", "O", "O", "O", "O", "O", "O", "O", "O", "Be", "Be", "Be", "Be", "Be", "Be", "Be", "Be", "O", "O", "O", "O", "O", "O", "O", "O", "Be", "Be", "Be", "Be", "Be", "Be", "Be", "Be", "O", "O", "O", "O", "O", "O", "O", "O", "Be", "Be", "Be", "Be", "Be", "Be", "Be", "Be", "O", "O", "O", "O", "O", "O", "O", "O", "Be", "Be", "Be", "Be", "Be", "Be", "Be", "Be", "O", "O", "O", "O", "O", "O", "O", "O", "Sb", "Sb", "Sb", "Sb", "Sb", "Sb", "Sb", "Sb", "Sb", "Sb", "Sb", "Sb", "Sb", "Sb", "Sb", "Sb", "Sb", "Sb", "Sb", "Sb", "Sb", "Sb", "Sb", "Sb", "Sb", "Sb", "Sb", "Sb", "Sb", "Sb", "Sb", "Sb", "Sb", "Sb", "Sb", "Sb"], "positions_angstrom": [[-16.121, 3.52, 5.75], [-13.434, 3.52, 5.75], [-10.747, 3.52, 5.75], [-8.06, 3.52, 5.75], [-5.374, 3.52, 5.75], [-2.687, 3.52, 5.75], [-0.0, 3.52, 5.75], [-18.807, 3.52, 5.75], [-16.121, 2.053, 5.5], [-13.434, 2.053, 5.5], [-10.748, 2.053, 5.5], [-8.061, 2.053, 5.5], [-5.374, 2.053, 5.5], [-2.688, 2.053, 5.5], [-0.001, 2.053, 5.5], [-18.808, 2.053, 5.5], [-17.464, 1.495, 6.079], [-14.778, 1.495, 6.079], [-12.091, 1.495, 6.079], [-9.404, 1.495, 6.079], [-6.717, 1.495, 6.079], [-4.031, 1.495, 6.079], [-1.344, 1.495, 6.079], [-20.151, 1.495, 6.079], [-17.464, 4.211, 6.15], [-14.778, 4.211, 6.15], [-12.091, 4.211, 6.15], [-9.404, 4.211, 6.15], [-6.718, 4.211, 6.15], [-4.031, 4.211, 6.15], [-1.344, 4.211, 6.15], [-20.151, 4.211, 6.15], [-17.464, 0.046, 7.84], [-14.777, 0.046, 7.84], [-12.09, 0.046, 7.84], [-9.404, 0.046, 7.84], [-6.717, 0.046, 7.84], [-4.03, 0.046, 7.84], [-1.344, 0.046, 7.84], [-20.15, 0.046, 7.84], [-17.464, 1.653, 7.819], [-14.777, 1.653, 7.819], [-12.09, 1.653, 7.819], [-9.404, 1.653, 7.819], [-6.717, 1.653, 7.819], [-4.03, 1.653, 7.819], [-1.344, 1.653, 7.819], [-20.15, 1.653, 7.819], [-16.12, 2.186, 8.544], [-13.434, 2.186, 8.544], [-10.747, 2.186, 8.544], [-8.06, 2.186, 8.544], [-5.373, 2.186, 8.544], [-2.687, 2.186, 8.544], [-0.0, 2.186, 8.544], [-18.807, 2.186, 8.544], [-16.12, 3.834, 8.544], [-13.434, 3.834, 8.544], [-10.747, 3.834, 8.544], [-8.06, 3.834, 8.544], [-5.373, 3.834, 8.544], [-2.687, 3.834, 8.544], [-0.0, 3.834, 8.544], [-18.807, 3.834, 8.544], [-16.12, 0.008, 10.131], [-13.434, 0.008, 10.131], [-10.747, 0.008, 10.13], [-8.06, 0.008, 10.131], [-5.374, 0.008, 10.132], [-2.688, 0.009, 10.131], [-0.0, 0.008, 10.131], [-18.806, 0.008, 10.131], [-16.12, 1.65, 10.141], [-13.433, 1.65, 10.141], [-10.747, 1.65, 10.14], [-8.06, 1.65, 10.141], [-5.374, 1.65, 10.141], [-2.688, 1.65, 10.141], [0.0, 1.65, 10.142], [-18.806, 1.65, 10.142], [-17.463, 2.228, 10.823], [-14.777, 2.227, 10.823], [-12.09, 2.229, 10.821], [-9.404, 2.229, 10.822], [-6.717, 2.228, 10.824], [-4.031, 2.229, 10.824], [-1.345, 2.228, 10.822], [-20.149, 2.228, 10.823], [-17.463, 3.834, 10.857], [-14.777, 3.834, 10.857], [-12.09, 3.834, 10.855], [-9.404, 3.834, 10.856], [-6.717, 3.834, 10.859], [-4.031, 3.835, 10.858], [-1.345, 3.834, 10.855], [-20.149, 3.834, 10.856], [-17.462, 3.673, 12.587], [-14.776, 3.673, 12.583], [-12.091, 3.674, 12.583], [-9.405, 3.673, 12.585], [-6.718, 3.673, 12.586], [-4.032, 3.674, 12.589], [-1.346, 3.674, 12.582], [-20.148, 3.674, 12.585], [-17.462, 2.03, 12.53], [-14.777, 2.028, 12.528], [-12.09, 2.03, 12.527], [-9.405, 2.03, 12.527], [-6.718, 2.027, 12.529], [-4.032, 2.03, 12.53], [-1.345, 2.029, 12.529], [-20.149, 2.029, 12.531], [-16.12, 1.335, 12.916], [-13.432, 1.337, 12.912], [-10.748, 1.339, 12.919], [-8.063, 1.336, 12.911], [-5.375, 1.336, 12.916], [-2.688, 1.338, 12.917], [-0.0, 1.338, 12.908], [-18.806, 1.339, 12.918], [-16.119, 4.23, 13.184], [-13.433, 4.231, 13.179], [-10.749, 4.234, 13.179], [-8.063, 4.23, 13.183], [-5.376, 4.231, 13.188], [-2.688, 4.233, 13.183], [-0.001, 4.232, 13.17], [-18.806, 4.233, 13.183], [-18.008, 2.78, 16.377], [-35.92, 4.952, 16.366], [-25.162, 2.77, 16.389], [-21.578, 4.958, 16.385], [-32.318, 2.774, 16.332], [-28.718, 4.948, 16.382], [-16.845, 4.96, 17.919], [-34.734, 2.772, 17.897], [-24.002, 4.951, 17.927], [-20.419, 2.776, 17.934], [-31.168, 4.954, 17.884], [-27.577, 2.766, 17.945], [-19.347, 4.961, 20.462], [-15.765, 2.78, 20.462], [-26.512, 4.961, 20.462], [-22.93, 2.78, 20.462], [-33.676, 4.961, 20.462], [-30.094, 2.78, 20.462], [-18.153, 2.78, 21.972], [-36.064, 4.961, 21.972], [-25.318, 2.78, 21.972], [-21.735, 4.961, 21.972], [-32.482, 2.78, 21.972], [-28.9, 4.961, 21.972], [-16.959, 4.961, 24.243], [-34.87, 2.78, 24.243], [-24.124, 4.961, 24.243], [-20.541, 2.78, 24.243], [-31.288, 4.961, 24.243], [-27.706, 2.78, 24.243], [-19.347, 4.961, 25.753], [-15.765, 2.78, 25.753], [-26.512, 4.961, 25.753], [-22.93, 2.78, 25.753], [-33.676, 4.961, 25.753], [-30.094, 2.78, 25.753]]}, "structure_relaxed_by_DFT": {"cell_angstrom": [[0.0, 4.362, 0.0], [-21.493, 0.0, 0.0], [0.0, 0.0, 31.253]], "elements": ["Be", "Be", "Be", "Be", "Be", "Be", "Be", "Be", "O", "O", "O", "O", "O", "O", "O", "O", "Be", "Be", "Be", "Be", "Be", "Be", "Be", "Be", "O", "O", "O", "O", "O", "O", "O", "O", "Be", "Be", "Be", "Be", "Be", "Be", "Be", "Be", "O", "O", "O", "O", "O", "O", "O", "O", "Be", "Be", "Be", "Be", "Be", "Be", "Be", "Be", "O", "O", "O", "O", "O", "O", "O", "O", "Be", "Be", "Be", "Be", "Be", "Be", "Be", "Be", "O", "O", "O", "O", "O", "O", "O", "O", "Be", "Be", "Be", "Be", "Be", "Be", "Be", "Be", "O", "O", "O", "O", "O", "O", "O", "O", "Be", "Be", "Be", "Be", "Be", "Be", "Be", "Be", "O", "O", "O", "O", "O", "O", "O", "O", "Be", "Be", "Be", "Be", "Be", "Be", "Be", "Be", "O", "O", "O", "O", "O", "O", "O", "O", "Sb", "Sb", "Sb", "Sb", "Sb", "Sb", "Sb", "Sb", "Sb", "Sb", "Sb", "Sb", "Sb", "Sb", "Sb", "Sb", "Sb", "Sb", "Sb", "Sb", "Sb", "Sb", "Sb", "Sb", "Sb", "Sb", "Sb", "Sb", "Sb", "Sb", "Sb", "Sb", "Sb", "Sb", "Sb", "Sb"], "positions_angstrom": [[-16.121, 3.52, 5.75], [-13.434, 3.52, 5.75], [-10.747, 3.52, 5.75], [-8.06, 3.52, 5.75], [-5.374, 3.52, 5.75], [-2.687, 3.52, 5.75], [-0.0, 3.52, 5.75], [-18.807, 3.52, 5.75], [-16.121, 2.053, 5.5], [-13.434, 2.053, 5.5], [-10.748, 2.053, 5.5], [-8.061, 2.053, 5.5], [-5.374, 2.053, 5.5], [-2.688, 2.053, 5.5], [-0.001, 2.053, 5.5], [-18.808, 2.053, 5.5], [-17.464, 1.495, 6.079], [-14.778, 1.495, 6.079], [-12.091, 1.495, 6.079], [-9.404, 1.495, 6.079], [-6.717, 1.495, 6.079], [-4.031, 1.495, 6.079], [-1.344, 1.495, 6.079], [-20.151, 1.495, 6.079], [-17.464, 4.211, 6.15], [-14.778, 4.211, 6.15], [-12.091, 4.211, 6.15], [-9.404, 4.211, 6.15], [-6.718, 4.211, 6.15], [-4.031, 4.211, 6.15], [-1.344, 4.211, 6.15], [-20.151, 4.211, 6.15], [-17.464, 0.046, 7.84], [-14.777, 0.046, 7.84], [-12.09, 0.046, 7.84], [-9.404, 0.046, 7.84], [-6.717, 0.046, 7.84], [-4.03, 0.046, 7.84], [-1.344, 0.046, 7.84], [-20.15, 0.046, 7.84], [-17.464, 1.653, 7.819], [-14.777, 1.653, 7.819], [-12.09, 1.653, 7.819], [-9.404, 1.653, 7.819], [-6.717, 1.653, 7.819], [-4.03, 1.653, 7.819], [-1.344, 1.653, 7.819], [-20.15, 1.653, 7.819], [-16.12, 2.186, 8.544], [-13.434, 2.186, 8.544], [-10.747, 2.186, 8.544], [-8.06, 2.186, 8.544], [-5.373, 2.186, 8.544], [-2.687, 2.186, 8.544], [-0.0, 2.186, 8.544], [-18.807, 2.186, 8.544], [-16.12, 3.834, 8.544], [-13.434, 3.834, 8.544], [-10.747, 3.834, 8.544], [-8.06, 3.834, 8.544], [-5.373, 3.834, 8.544], [-2.687, 3.834, 8.544], [-0.0, 3.834, 8.544], [-18.807, 3.834, 8.544], [-16.121, 0.005, 10.139], [-13.434, 0.005, 10.14], [-10.747, 0.005, 10.138], [-8.06, 0.004, 10.14], [-5.373, 0.005, 10.139], [-2.689, 0.005, 10.138], [-0.0, 0.002, 10.14], [-18.806, 0.004, 10.139], [-16.12, 1.65, 10.139], [-13.434, 1.649, 10.14], [-10.747, 1.649, 10.139], [-8.06, 1.649, 10.14], [-5.374, 1.65, 10.139], [-2.688, 1.649, 10.139], [-0.0, 1.647, 10.141], [-18.807, 1.648, 10.14], [-17.464, 2.222, 10.833], [-14.778, 2.222, 10.832], [-12.09, 2.221, 10.833], [-9.404, 2.22, 10.833], [-6.716, 2.221, 10.832], [-4.03, 2.222, 10.832], [-1.345, 2.219, 10.832], [-20.15, 2.219, 10.834], [-17.463, 3.831, 10.849], [-14.778, 3.83, 10.848], [-12.09, 3.829, 10.845], [-9.405, 3.829, 10.844], [-6.715, 3.829, 10.847], [-4.031, 3.831, 10.85], [-1.347, 3.827, 10.844], [-20.148, 3.826, 10.845], [-17.465, 3.676, 12.596], [-14.778, 3.674, 12.592], [-12.088, 3.678, 12.586], [-9.408, 3.679, 12.584], [-6.715, 3.675, 12.59], [-4.03, 3.676, 12.597], [-1.348, 3.675, 12.584], [-20.147, 3.674, 12.585], [-17.462, 2.031, 12.523], [-14.778, 2.03, 12.527], [-12.092, 2.034, 12.527], [-9.403, 2.035, 12.528], [-6.715, 2.031, 12.527], [-4.032, 2.031, 12.522], [-1.346, 2.031, 12.529], [-20.15, 2.031, 12.534], [-16.121, 1.345, 12.937], [-13.434, 1.346, 12.935], [-10.748, 1.358, 12.952], [-8.06, 1.347, 12.936], [-5.373, 1.346, 12.938], [-2.69, 1.349, 12.943], [-0.002, 1.346, 12.94], [-18.805, 1.351, 12.946], [-16.121, 4.235, 13.172], [-13.431, 4.233, 13.154], [-10.747, 4.245, 13.16], [-8.063, 4.233, 13.147], [-5.374, 4.236, 13.173], [-2.687, 4.239, 13.169], [-0.001, 4.229, 13.136], [-18.808, 4.24, 13.168], [-18.017, 2.795, 16.263], [-35.934, 5.038, 16.289], [-25.179, 2.801, 16.265], [-21.593, 5.066, 16.293], [-32.349, 2.773, 16.252], [-28.746, 5.043, 16.293], [-16.864, 4.991, 17.819], [-34.758, 2.84, 17.824], [-24.023, 4.997, 17.818], [-20.426, 2.865, 17.833], [-31.187, 4.97, 17.801], [-27.587, 2.846, 17.839], [-19.343, 5.002, 20.21], [-15.761, 2.821, 20.21], [-26.508, 5.002, 20.21], [-22.926, 2.821, 20.21], [-33.672, 5.002, 20.21], [-30.09, 2.821, 20.21], [-18.149, 2.821, 21.721], [-36.06, 5.002, 21.721], [-25.314, 2.821, 21.721], [-21.731, 5.002, 21.721], [-32.478, 2.821, 21.721], [-28.896, 5.002, 21.721], [-16.955, 5.002, 23.992], [-34.866, 2.821, 23.992], [-24.12, 5.002, 23.992], [-20.537, 2.821, 23.992], [-31.284, 5.002, 23.992], [-27.702, 2.821, 23.992], [-19.343, 5.002, 25.502], [-15.761, 2.821, 25.502], [-26.508, 5.002, 25.502], [-22.926, 2.821, 25.502], [-33.672, 5.002, 25.502], [-30.09, 2.821, 25.502]]}, "run_times": ["search of a film's placings with PET-MAD (164 atoms): 105 s on 16 vCPUs (AMD EPYC).", "r²SCAN+rVV10 relaxation of a slab, 5 runs (36 to 164 atoms): 26 to 204 s each on 16 vCPUs (AMD EPYC, Intel Xeon).", "r²SCAN+rVV10 relaxation of a joined cell (164 atoms): 225 s on 16 vCPUs (AMD EPYC).", "r²SCAN+rVV10 relaxation of a bare slab, 2 runs (128 atoms): 74 to 100 s each on 16 vCPUs (AMD EPYC, Intel Xeon).", "r²SCAN+rVV10 relaxation of a bare film in the DFT code, 2 runs (36 atoms): 45 to 64 s each on 16 vCPUs (AMD EPYC, Intel Xeon).", "r²SCAN+rVV10 single point of a crystal (4 atoms): 3 s on 16 vCPUs (AMD EPYC).", "HSE06 single point of a crystal (4 atoms): 8 s on 16 vCPUs (AMD EPYC).", "r²SCAN+rVV10 single point of a joined cell (164 atoms): 68 s on 16 vCPUs (Intel Xeon)."]}